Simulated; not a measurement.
{"formula": "C18H12Br5Fe2N6S6", "space_group": "R3", "property": "Bader charges", "method": {"name": "r²SCAN+rVV10, with Bader's analysis of the density", "program": "our DFT code", "known_error": "In our tests on over 100 crystals, our DFT code's and VASP's mean charges of an element differed by 0.01 e in the median, and by about 0.3 e at most, in perchlorates, where our DFT code's match a calculation with all the electrons."}, "notes": ["Sites are numbered by element in the order of the structure's list, and are given only where an element's atoms differ by 0.05 e or more.", "A Bader charge is not an oxidation state: in a salt it's usually smaller, and in an alloy it also counts how the atoms share the space.", "Our own script averages the atoms' charges, and gives any maximum of the density on a bond between two like atoms of a non-metal or metalloid to those atoms.", "The remaining notes are on the crystal's structure and ground state.", "Without a U, the gap in r²SCAN+rVV10 of a compound with moments on an open d shell can be several times too narrow.", "r²SCAN+rVV10 can choose the wrong magnetic order, or give one to a crystal that really has none."], "caution": "The crystal's structure or ground state is in some doubt; see the notes after the results.", "values": {"mean_charges_e": {"Fe": 1.32, "C": 0.2, "N": -1.27, "H": 0.17, "S": 0.39, "Br": -0.59}, "charges_of_unlike_sites_e": {"C1": 0.39, "C2": -0.24, "C3": 0.45, "C4": 0.44, "C5": -0.23, "C6": 0.38, "Br1": -0.76, "Br2": -0.54, "Br3": -0.55}, "mean_basin_volumes_Å3": {"Fe": 10.2, "C": 11.0, "N": 11.4, "H": 5.5, "S": 25.4, "Br": 41.2}}, "structure": {"cell": {"a": 11.999, "c": 17.601}, "sites": [["Fe", "3a", 0, 0, 0.0009], ["Fe", "3a", 0, 0, 0.3571], ["C", "9b", 0.0038, 0.1733, 0.4819], ["C", "9b", 0.0446, 0.7085, 0.2706], ["C", "9b", 0.055, 0.8045, 0.3171], ["C", "9b", 0.066, 0.5402, 0.0527], ["C", "9b", 0.1702, 0.3745, 0.4276], ["C", "9b", 0.195, 0.1126, 0.232], ["N", "9b", 0.0449, 0.1531, 0.4171], ["N", "9b", 0.1417, 0.1233, 0.2948], ["H", "9b", 0.0145, 0.7728, 0.6104], ["H", "9b", 0.165, 0.0671, 0.5174], ["H", "9b", 0.1665, 0.0228, 0.2032], ["H", "9b", 0.1929, 0.098, 0.7474], ["S", "9b", 0.0019, 0.4146, 0.1751], ["S", "9b", 0.0779, 0.7243, 0.864], ["Br", "3a", 0, 0, 0.6458], ["Br", "3a", 0, 0, 0.8677], ["Br", "9b", 0.0399, 0.2021, 0.0426]], "relaxed_in": "r²SCAN+rVV10", "starting_structure": "a measured one from the Crystallography Open Database"}, "ground_state": {"method": "r²SCAN+rVV10", "program": "our DFT code", "energy_above_hull_meV_per_atom": 238, "magnetic_order": "ferromagnetic", "kind_of_order_is_decided_in_this_method": false}, "notes_on_the_results": {"notes": ["The basins leave out 3% of the cell, where the density is under 0.001 electrons per bohr³.", "The remaining notes are on the crystal's structure and ground state.", "The magnetic order is undecided, since the lowest states are too close to rank with confidence. The spins lie 9.1 Å or more apart and hardly couple, so they would be paramagnetic at all but the lowest temperatures."]}, "run_times": {"this_property": ["Our DFT code, r²SCAN+rVV10 single point with Bader charges (49 atoms, 4×4×4 k-mesh, spin-polarised): 3.7 min on 16 vCPUs (Intel Xeon)."]}}